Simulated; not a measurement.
{"formula": "Ni4Cu2Zn", "space_group": "C2/m", "property": "electric field gradients and quadrupole couplings", "method": {"name": "r²SCAN", "program": "our DFT code", "known_error": "In our tests on 74 crystals, none a known magnet or with a U, 83 quadrupole couplings lay typically 10% from the measured ones, but small ones can be far off, and in four salts with nearly degenerate d orbitals Fe's Mössbauer splittings were mostly 1.6 to 3 times too large."}, "notes": ["The gradients are for atoms at rest. Vzz is the tensor's principal value of largest size. A coupling is the size of eQVzz/h, for the isotope's tabulated quadrupole moment Q (Stone, IAEA, INDC(NDS)-0833, 2021). A site's number counts its element's sites in the structure's order.", "The gradients are those of the magnetic state, whose order, uneven filling of the orbitals or slight distortion can give a site a gradient or an asymmetry that the structure's symmetry forbids. Where it makes a site's atoms differ, the largest is given. An NQR line leaves out the hyperfine field of that order, which would split it."], "caution": "Some of these results are doubtful; see the notes after them.", "structure": {"cell": {"a": 7.874, "b": 3.537, "c": 5.599, "beta": 98.27}, "sites": [["Ni", "4i", 0.2843, 0, 0.8597], ["Ni", "4i", 0.4293, 0, 0.286], ["Cu", "4i", 0.1437, 0, 0.4308], ["Zn", "2a", 0, 0, 0]], "relaxed_in": "r²SCAN", "starting_structure": "a calculated one from the Alexandria database"}, "values": {"sites": {"Ni1": {"Vzz_1e21_V_per_m2": -1.56, "asymmetry": 0.05, "isotope": "61Ni", "quadrupole_coupling_size_MHz": 6.11, "highest_NQR_line_MHz": 3.06}, "Ni2": {"Vzz_1e21_V_per_m2": -0.7, "asymmetry": 0.88, "isotope": "61Ni", "quadrupole_coupling_size_MHz": 2.75, "highest_NQR_line_MHz": 1.54}, "Cu": {"Vzz_1e21_V_per_m2": 0.85, "asymmetry": 0.9, "Vzz_axis": "at 52° to its shortest bond (to Cu)", "isotope": "63Cu", "quadrupole_coupling_size_MHz": 4.53, "highest_NQR_line_MHz": 2.55}, "Zn": {"Vzz_1e21_V_per_m2": 1.21, "asymmetry": 0.12, "isotope": "67Zn", "quadrupole_coupling_size_MHz": 3.58, "highest_NQR_line_MHz": 1.07}}}, "ground_state": {"method": "r²SCAN", "program": "our DFT code", "energy_above_hull_meV_per_atom": 48, "magnetic_order": "ferromagnetic", "kind_of_order_is_decided_in_this_method": false}, "notes_on_the_results": {"notes": ["By Löwdin's projections, Cu's d orbitals hold 9.76 electrons, and dxy + dx²−y² − (dxz + dyz)/2 − dz² is 0.00, with z along the axis of Vzz. These counts move charge from anions to cations, so they compare only between sites with like neighbours, and to about 0.03 electron. A positive imbalance makes Vzz more positive, but uneven p orbitals, which aren't counted, often outweigh it.", "The gradient at Ni1 and Ni2 is less sure than the known error says. In our repeats of gradients over 0.3 × 10²¹ V/m² that passed our other checks, our DFT code's and VASP's sizes differed by over a quarter at 17 of 48 sites of Ni and 12 of 44 of Ir, against 4% of all others.", "At Ni1, Ni2 and Zn, a coarser mesh of k-points may change the gradient by up to a quarter, or by 0.04 × 10²¹ V/m² where it is small.", "Where the asymmetry is near 1, Vzz's sign and axis say little.", "The remaining notes are on the crystal's structure and ground state.", "The magnetic order is undecided, since the lowest states are too close to rank with confidence. DFT often gives a metal weak moments that the real one lacks, so this one's may not be real."]}, "run_times": {"this_property": ["Our DFT code, r²SCAN single point with electric field gradients, 2 runs (7 atoms, spin-polarised): 1.9 min (2,592 k-points) and 3.8 min (5,400 k-points) on 16 vCPUs (AMD EPYC).", "Our DFT code, r²SCAN single point (7 atoms, 1,440 k-points, spin-polarised): 78 s on 16 vCPUs (AMD EPYC).", "Together these used 1.8 vCPU-hours."]}}